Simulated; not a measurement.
{"formula": "AgBiMo2O8", "space_group": "I-4m2", "property": "Pockels effect", "method": {"name": "r²SCAN perturbation theory for χ⁽²⁾, the Raman tensors, the Born charges and the vibrations at Γ, in a clamped cell at 0 K and at low optical frequency", "program": "The DFT code, with our own scripts for combining those by Veithen, Gonze and Ghosez's formula", "known_error": "In our tests of χ⁽²⁾, from which the electrons' part follows, on 17 crystals with gaps over 1.5 eV in r²SCAN, a main entry was typically 15% from the one measured with infrared light and at worst 3 times it, in NaNO₂, and small entries were far rougher."}, "notes": ["The electrons' response keeps r²SCAN's own gap, which is about 2.3 eV on its k-mesh, though a mesh can miss the band edges. The electrons' part of r doesn't rest on the vibrations, and is given for its own best directions.", "The tests that give the known error had no compound of Bi.", "The values leave out spin–orbit coupling.", "The remaining notes are on the crystal's structure and ground state.", "r²SCAN puts Cu's and Ag's filled d levels too high, so such a compound's gap is typically 0.8 to 1.5 eV too narrow, and can close.", "With spin–orbit coupling a gap in r²SCAN is usually too narrow, so it needn't be nearer the real one than the gap without."], "structure": {"cell": {"a": 7.449, "c": 6.644}, "sites": [["Ag", "2a", 0, 0, 0], ["Bi", "2c", 0, 0.5, 0.25], ["Mo", "2b", 0, 0, 0.5], ["Mo", "2d", 0, 0.5, 0.75], ["O", "8i", 0.1946, 0, 0.6519], ["O", "8i", 0.3165, 0, 0.0795]], "relaxed_in": "r²SCAN", "starting_structure": "a calculated one from the Alexandria database"}, "values": {"largest_r_pm_per_V": null, "largest_n3r_pm_per_V": null, "largest_n3r_over_the_permittivity_along_the_field_pm_per_V": null, "largest_electrons_part_pm_per_V": 1.85, "refractive_indices_for_light_polarised": {"across c": 2.059, "along c": 2.255}}, "ground_state": {"method": "r²SCAN", "program": "dft", "energy_above_hull_meV_per_atom": 61, "magnetic_order": "none"}, "notes_on_the_results": {"notes": ["No r is given. A polar vibration, at 19i cm⁻¹, is too near zero to tell whether the crystal would distort, since for such a vibration a real frequency under 22 cm⁻¹ can't be told from an imaginary one. That vibration's kinetic energy is 46% Bi and 38% O.", "The remaining notes are on the crystal's structure and ground state.", "The crystal lies 61 meV per atom above another structure of this formula, one from OQMD in space group I-4."]}, "run_times": {"this_property": ["r²SCAN DFPT Raman tensors and χ⁽²⁾ with their ground state (12 atoms, 4×4×4 k-mesh, further k-points of its own for the field's response): 71 s on 16 vCPUs (Intel Xeon).", "r²SCAN DFPT Γ-point phonons, permittivity and Born charges with their ground state (12 atoms, 5×5×5 k-mesh, further k-points of its own for the field's response): 58 s on 16 vCPUs (Intel Xeon).", "Together these used 34 vCPU-minutes."]}}